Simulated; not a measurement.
{"formula": "ZnGeN2", "space_group": "Pna2_1", "property": "dielectric response", "method": {"name": "r²SCAN perturbation theory, at 0 K", "program": "dft", "known_error": "In our tests against measurements, in r²SCAN, electronic permittivities of main-group and closed-shell compounds were typically 4% too high (65 crystals), and static ones under 20 were 4% off (85, mostly measured at room temperature)."}, "notes": ["The indices and the reflectance, at normal incidence, hold well below the gap and above the vibrations, and the polarisability is by Clausius and Mossotti's relation. A single permittivity is a mean over directions, and the single index and the reflectance follow from the mean electronic permittivity. The principal indices are listed lowest first, and the birefringence is their spread.", "Tensors have x along a and y in the plane of a and b, and a Born tensor is that of the atom at its site's listed position, with a row for each direction of the field. An element's sites are numbered in the structure's order.", "The listed frequencies are harmonic, at Γ and transverse, with each degenerate set given once. Stability away from Γ wasn't calculated.", "The static permittivity is for a cell that keeps its shape, so it leaves out any part from a piezoelectric strain.", "The remaining notes are on the crystal's structure and ground state.", "The gap in r²SCAN is typically 20 to 30% too narrow, by our tests."], "values": {"static_permittivity": 10.0, "electronic_permittivity": 5.52, "ionic_permittivity": 4.51, "refractive_index": 2.35, "principal_refractive_indices": [2.337, 2.345, 2.368], "birefringence": 0.031, "reflectance_below_the_gap": 0.162, "electronic_polarisability_Å3_per_formula_unit": 6.51, "static_permittivity_tensor": [[9.96, 0, 0], [0, 9.62, 0], [0, 0, 10.5]], "electronic_permittivity_tensor": [[5.5, 0, 0], [0, 5.46, 0], [0, 0, 5.61]], "born_charges_e": [{"site": "Zn", "mean": 2.0, "tensor": [[1.9, 0.1, 0], [0.01, 2.03, 0.06], [-0.06, -0.03, 2.07]]}, {"site": "Ge", "mean": 3.2, "tensor": [[3.24, -0.17, -0.02], [0.12, 3.08, -0.19], [0.1, 0.13, 3.27]]}, {"site": "N1", "mean": -2.59, "tensor": [[-2.26, -0.06, 0.1], [-0.21, -2.57, 0.3], [0.1, 0.29, -2.96]]}, {"site": "N2", "mean": -2.6, "tensor": [[-2.88, 0.24, -0.06], [0.33, -2.54, -0.12], [-0.04, -0.09, -2.39]]}], "infrared_active_frequencies_cm-1": [132, 132, 163, 165, 168, 187, 188, 204, 218, 234, 264, 299, 300, 320, 333, 467, 467, 477, 496, 504, 534, 578, 588, 606, 612, 645, 666, 719, 735, 747, 758, 774, 785], "permittivity_that_each_adds": [0.0, 0.01, 0.0, 0.02, 0.0, 0.0, 0.0, 0.08, 0.13, 0.09, 0.01, 0.1, 0.03, 0.0, 0.0, 0.48, 0.01, 0.8, 0.52, 0.46, 0.03, 0.5, 0.15, 0.58, 0.0, 0.0, 0.0, 0.0, 0.21, 0.11, 0.16, 0.0, 0.03], "other_optical_frequencies_cm-1": [131, 158, 182, 197, 263, 329, 459, 539, 567, 653, 743, 776], "highest_polar_longitudinal_frequency_cm-1": 822}, "measured": ["Measured: highest zone-centre phonon 785.9 cm⁻¹ (single crystal, polarized micro-Raman).", "Measured on ZnGeN2 (Pna21): refractive index 2.46 (film, at 632.8 nm, along c, ellipsometry).", "Measured on ZnGeN2 (Pna21): refractive index 2.34 (film, at 632.8 nm, in the basal plane, TM guided mode, assumed to be n_y)."], "structure": {"cell": {"a": 5.447, "b": 6.425, "c": 5.187}, "sites": [["Zn", "4a", 0.0837, 0.1245, 0], ["Ge", "4a", 0.0766, 0.6254, 0.0009], ["N", "4a", 0.0661, 0.61, 0.3596], ["N", "4a", 0.0979, 0.1403, 0.393]], "relaxed_in": "r²SCAN", "starting_structure": "a measured one from the Crystallography Open Database"}, "ground_state": {"method": "r²SCAN", "program": "dft", "energy_above_hull_meV_per_atom": 0, "magnetic_order": "none"}, "notes_on_the_results": {"notes": ["Of the 4.51 that the ions add to the mean permittivity, 0.80 comes from the vibration at 477 cm⁻¹ (kinetic energy 89% N), 0.58 from that at 606 cm⁻¹ (86% N and 13% Ge) and 0.52 from that at 496 cm⁻¹ (90% N). The lowest vibration that adds 0.1 or more is at 218 cm⁻¹ (52% Zn and 43% Ge), and adds 0.13. The polar vibrations' mean frequency, weighted by what each adds and taken over inverse squares, is 450 cm⁻¹. That leaves out those under 204 cm⁻¹, which together add only 0.03.", "The lowest optical vibration's kinetic energy is 65% Zn, 25% Ge and 10% N, and the highest one's 95% N."]}, "run_times": {"this_property": ["r²SCAN DFPT Γ-point phonons, permittivity and Born charges with their ground state (16 atoms, 96 k-points, 800-point k-mesh for the field's response in a reduced basis): 14 min on 16 vCPUs (AMD EPYC)."]}}